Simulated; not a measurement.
{"formula": "BiAl2BO6", "space_group": "C2/c", "property": "effective masses", "method": {"name": "r²SCAN without spin–orbit coupling or phonons, as the bare bands' conductivity masses, averaged over each edge's carriers at 300 K", "program": "The DFT code and BoltzTraP2 26.3.1", "known_error": "Without spin–orbit coupling, masses in compounds of Tl, Pb, Bi, Po or At can be far off, and in our tests on two lead chalcogenides were about four times the measured ones or more."}, "notes": ["A carrier's mass is the harmonic mean over directions.", "The distance to the next band is the least at one k-point, among the states within 0.1 eV of the edge.", "Spin–orbit coupling on its heavy atoms can change the masses markedly.", "Coordinates of k are in the reciprocal axes of the conventional cell.", "The remaining notes are on the crystal's structure and ground state.", "With spin–orbit coupling a gap in r²SCAN is usually too narrow, so it needn't be nearer the real one than the gap without."], "structure": {"cell": {"a": 10.354, "b": 8.589, "c": 5.941, "beta": 119.38}, "sites": [["Bi", "4e", 0, 0.1912, 0.25], ["Al", "8f", 0.2045, 0.432, 0.147], ["B", "4e", 0, 0.8141, 0.25], ["O", "8f", 0.0886, 0.2771, 0.9822], ["O", "8f", 0.1019, 0.0899, 0.7], ["O", "8f", 0.1706, 0.4212, 0.4162]], "relaxed_in": "r²SCAN", "starting_structure": "a calculated one from the Alexandria database"}, "values": {"electron_mass_mₑ": 2.0, "electron_masses_by_direction_mₑ": {"along b": 1.2, "at 4° from [10−1]": 2.4, "at 25° from the normal to the ab plane": 3.6}, "electron_density_of_states_mass_mₑ": 3.2, "effective_density_of_conduction_states_at_300_K_per_cm3": 1.4e+20, "conduction_bottom_at": "near k = (0.8, 0, −0.04)", "distance_to_the_next_conduction_band_eV": 0.79, "hole_mass_mₑ": 2.4, "hole_masses_by_direction_mₑ": {"at 8° from the normal to the ab plane": 1.6, "along b": 1.9, "at 8° from a": 8.1}, "hole_density_of_states_mass_mₑ": 4.1, "effective_density_of_valence_states_at_300_K_per_cm3": 2.1e+20, "valence_top_at": "near k = (0.5, 0, 0.19)", "distance_to_the_next_valence_band_eV": 0.2}, "ground_state": {"method": "r²SCAN", "program": "dft", "energy_above_hull_meV_per_atom": 96, "magnetic_order": "none"}, "notes_on_the_results": {"notes": ["The remaining notes are on the crystal's structure and ground state.", "Without spin–orbit coupling, a wide gap in r²SCAN of an oxide of Bi is typically within about 10% of the measured edge of absorption."]}, "run_times": {"this_property": ["r²SCAN single point with band energies, 5 runs (20 atoms, 45 k-points): from 8 s (bands at 66 k-points) to 17 s (bands at 320 k-points) on 16 vCPUs (AMD EPYC), summing to 60 s.", "r²SCAN single point with band energies (20 atoms, 45 k-points, bands at 2 k-points): 8 s on 4 vCPUs (AMD EPYC).", "BoltzTraP2, band interpolation and Boltzmann transport (20 atoms, 6 bands, 565 irreducible k-points): 8 s on 4 vCPUs (AMD EPYC).", "Together these used 17 vCPU-minutes."]}}